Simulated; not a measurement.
{"formula": "C9H7N5", "space_group": "P-1", "property": "Bader charges", "method": {"name": "r²SCAN+rVV10, with Bader's analysis of the density", "program": "our DFT code", "known_error": "In our tests on over 100 crystals, our DFT code's and VASP's mean charges of an element differed by 0.01 e in the median, and by about 0.3 e at most, in perchlorates, where our DFT code's match a calculation with all the electrons."}, "notes": ["Sites are numbered by element in the order of the structure's list, and are given only where an element's atoms differ by 0.05 e or more.", "A Bader charge is not an oxidation state: in a salt it's usually smaller, and in an alloy it also counts how the atoms share the space.", "Our own script averages the atoms' charges, and gives any maximum of the density on a bond between two like atoms of a non-metal or metalloid to those atoms.", "The remaining notes are on the crystal's structure and ground state.", "In a crystal of molecules, the gap in r²SCAN+rVV10 was typically 35 to 45% narrower than by G₀W₀ in our tests."], "structure": {"cell": {"a": 5.673, "b": 7.107, "c": 11.069, "alpha": 78.58, "beta": 77.75, "gamma": 73.15}, "sites": [["C", "2i", 0.0644, 0.2613, 0.1424], ["C", "2i", 0.097, 0.5107, 0.2517], ["C", "2i", 0.1338, 0.3718, 0.7759], ["C", "2i", 0.1681, 0.6216, 0.8853], ["C", "2i", 0.1697, 0.0763, 0.0969], ["C", "2i", 0.1972, 0.3272, 0.2113], ["C", "2i", 0.2429, 0.1737, 0.7299], ["C", "2i", 0.2659, 0.4388, 0.844], ["C", "2i", 0.2559, 0.7807, 0.5071], ["H", "2i", 0.0658, 0.7752, 0.5448], ["H", "2i", 0.0995, 0.1202, 0.7061], ["H", "2i", 0.2001, 0.5628, 0.3043], ["H", "2i", 0.2653, 0.6741, 0.9407], ["H", "2i", 0.3394, 0.0638, 0.799], ["H", "2i", 0.3764, 0.237, 0.2336], ["H", "2i", 0.4443, 0.3458, 0.8662], ["N", "2i", 0.2551, 0.9262, 0.0591], ["N", "2i", 0.3384, 0.8177, 0.3854], ["N", "2i", 0.3618, 0.23, 0.5036], ["N", "2i", 0.4254, 0.1901, 0.6158], ["N", "2i", 0.4357, 0.7516, 0.5762]], "relaxed_in": "r²SCAN+rVV10", "starting_structure": "a measured one from the Crystallography Open Database"}, "values": {"mean_charges_e": {"C": 0.26, "H": 0.11, "N": -0.61}, "charges_of_unlike_sites_e": {"C1": 0.08, "C2": -0.02, "C3": -0.01, "C4": -0.01, "C5": 0.93, "C6": -0.01, "C7": 0.34, "C8": -0.02, "C9": 1.02, "H1": 0.16, "H2": 0.1, "H3": 0.09, "H4": 0.11, "H5": 0.09, "H6": 0.09, "H7": 0.11, "N1": -1.29, "N2": -0.68, "N3": -0.09, "N4": -0.34, "N5": -0.65}, "mean_basin_volumes_Å3": {"C": 10.1, "H": 5.9, "N": 14.6}}, "ground_state": {"method": "r²SCAN+rVV10", "program": "our DFT code", "energy_above_hull_meV_per_atom": 303, "magnetic_order": "none"}, "notes_on_the_results": {"notes": ["The remaining notes are on the crystal's structure and ground state.", "Its volume ends 8% smaller than in the measured structure from which it began. The calculation leaves out thermal and zero-point expansion."]}, "run_times": {"this_property": ["Our DFT code, r²SCAN+rVV10 single point with Bader charges (42 atoms, 112 k-points): 28 s on 16 vCPUs (AMD EPYC)."]}}